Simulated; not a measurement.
{"formula": "Ti5Ru6Al", "space_group": "Immm", "property": "relaxed structure and formation energy", "method": {"name": "r²SCAN", "program": "dft", "known_error": "On alloys and other crystals with few anions or none in our tests, it missed measured formation enthalpies by 0.05 eV per atom and volumes by 1.5% on average. Its competing phases and elements may have used any of our builds. Put on one zero, their energies agreed within 0.13 meV per atom in nine of ten, but about one magnetic run in fifty ended in another state."}, "notes": ["A learned potential took the relaxation's first steps, and DFT finished it. No distortion of lower symmetry was looked for, except any that an order of spins or orbitals brings, so the crystal may be unstable against one.", "The hull is built from a list of measured and predicted phases of these elements, in the same method. Most of those were relaxed by a learned potential and then loosely by DFT, which in a few left the potential's cell as it was.", "In our tests the cohesive energies of 22 transition metals missed by 0.4 eV per atom on average, and a compound carries its elements' errors in proportion.", "The states at the Fermi level are averaged over about 0.1 eV.", "A label such as Ti1 counts that element's sites, in the structure's order.", "The formation energy is relative to ω-Ti (lower in r²SCAN than its usual form), hcp Ru and fcc Al.", "Our list of phases has no other structure of this formula, so none was compared."], "structure": {"cell": {"a": 4.316, "b": 6.112, "c": 12.942}, "sites": [["Ti", "2a", 0, 0, 0], ["Ti", "4i", 0, 0, 0.3386], ["Ti", "4j", 0.5, 0, 0.1679], ["Ru", "4h", 0, 0.2531, 0.5], ["Ru", "8l", 0, 0.2488, 0.1677], ["Al", "2d", 0.5, 0, 0.5]], "relaxed_in": "r²SCAN", "before_relaxation": {"source": "a calculated one from the Alexandria database", "space_group": "Immm", "cell": {"a": 4.342, "b": 6.139, "c": 13.008}, "sites": [["Ti", "2a", 0, 0, 0], ["Ti", "4i", 0, 0, 0.3384], ["Ti", "4j", 0.5, 0, 0.1678], ["Ru", "4h", 0, 0.253, 0.5], ["Ru", "8l", 0, 0.249, 0.1677], ["Al", "2d", 0.5, 0, 0.5]]}}, "values": {"formation_energy_eV_per_atom": -0.86, "energy_above_hull_meV_per_atom": 0, "cohesive_energy_eV_per_atom": 6.26, "band_gap_eV": 0.0, "states_at_fermi_level_per_eV_per_atom": 0.23, "unenhanced_sommerfeld_coefficient_mJ_per_K2_per_mol_of_atoms": 0.54, "density_g_per_cm3": 8.49, "volume_Å3_per_atom": 14.22, "magnetic_order": "none", "dimensions_of_bonding": 3, "is_polar": false, "nearest_neighbours_Å": {"Ti–Ru": 2.6, "Ru–Al": 2.65}, "neighbours": {"Ti1": "8 Ru (4 at 2.63 and 4 at 2.65 Å), 2 Al at 3.06 Å and 4 Ti at 3.06 Å", "Ti2": "8 Ru (2 at 2.60, 4 at 2.65 and 2 at 2.68 Å), 2 Al at 3.00 Å and 4 Ti (2 at 3.06 and 2 at 3.09 Å)", "Ti3": "8 Ru (2 at 2.62, 4 at 2.64 and 2 at 2.65 Å) and 6 Ti (4 at 3.06 and 2 at 3.09 Å)", "Ru1": "6 Ti (2 at 2.60, 2 at 2.63 and 2 at 2.65 Å), 2 Al at 2.65 Å and 6 Ru (1 at 3.02, 4 at 3.06 and 1 at 3.09 Å)", "Ru2": "7 Ti at 2.62 to 2.68 Å, 1 Al at 2.66 Å and 6 Ru at 3.03 to 3.07 Å", "Al": "8 Ru (4 at 2.65 and 4 at 2.66 Å) and 6 Ti (4 at 3.00 and 2 at 3.06 Å)"}, "lowest_mixture_of_other_formulas": [{"formula": "Ti3Ru4Al", "space_group": "I4/mmm", "share_of_atoms": 0.667, "formation_energy_eV_per_atom": -0.865, "structure_is_by_analogy": true}, {"formula": "TiRu", "space_group": "Pm-3m", "share_of_atoms": 0.333, "formation_energy_eV_per_atom": -0.839, "structure_is_from": "the Materials Project"}], "energy_above_that_mixture_meV_per_atom": -4}, "notes_on_the_results": {"notes": ["The relaxed crystal is itself among the listed phases, one from Alexandria.", "No lower state came from starting with parallel spins."]}, "run_times": {"relaxation_and_ground_state": ["The learned potential PET-MAD, first guess at the structure, which DFT may not use (12 atoms): 17 s on 4 vCPUs (AMD EPYC).", "r²SCAN single point, 4 runs (12 atoms): from 10 s (48 k-points, spin-polarised) to 21 s (192 k-points, spin-polarised, light settings) on 4 vCPUs (AMD EPYC), summing to 63 s.", "r²SCAN single point (12 atoms, 540 k-points): 12 s on 16 vCPUs (AMD EPYC).", "r²SCAN relaxation (12 atoms, 240 k-points, 5 steps): 11 s on 16 vCPUs (AMD EPYC).", "r²SCAN single point with band energies (12 atoms, 243 k-points, bands at 220 k-points): 14 s on 16 vCPUs (AMD EPYC).", "Together these used 15 vCPU-minutes."]}}